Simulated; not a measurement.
{"formula": "CsBiMnSe3", "space_group": "Cmcm", "property": "magnetic ground state among collinear orders", "method": {"name": "r²SCAN+rVV10", "program": "dft", "known_error": "On insulators without a U in our tests, it told rightly whether a magnet has a net moment or is an antiferromagnet in 124 of 135, missed measured ordered moments by 0.4 μB on average, and gave an order to 9 of 22 that really have none. Its competing phases and elements may have used any of our builds. Put on one zero, their energies agreed within 0.13 meV per atom in nine of ten, but about one magnetic run in fifty ended in another state."}, "notes": ["The moments are spins alone, and a site's is that within a sphere whose radius is about 0.4 of its atom's shortest bond.", "A label such as Se2 counts that element's sites, in the structure's order.", "The values with spin–orbit coupling rest on a further run, with no atom moved and the spins started along c. All the others leave it out.", "Without spin–orbit coupling, the gap in r²SCAN+rVV10 of a compound of Pb, Bi or Po can be far wider than the real one, as it is in PbTe and Bi₂Te₃.", "With spin–orbit coupling a gap in r²SCAN+rVV10 is usually too narrow, so it needn't be nearer the real one than the gap without."], "caution": "Some of these results are doubtful; see the notes after them.", "structure": {"cell": {"a": 4.235, "b": 15.793, "c": 11.247}, "sites": [["Cs", "4c", 0, 0.2607, 0.25], ["Bi", "4a", 0, 0, 0], ["Mn", "4c", 0, 0.5404, 0.25], ["Se", "4c", 0, 0.9461, 0.25], ["Se", "8f", 0, 0.3767, 0.5589]], "relaxed_in": "r²SCAN+rVV10", "starting_structure": "a calculated one from the Open Quantum Materials Database"}, "values": {"magnetic_order": "antiferromagnetic", "kind_of_order_is_decided_in_this_method": true, "net_moment_μB_per_formula_unit": 0.0, "site_moments_μB": {"Mn": [4.22, -4.22], "Se2": [0.04, -0.04]}, "with_spin_orbit": {"sizes_of_spin_moments_μB": {"Mn": 4.21}}, "without_it_on_the_same_k_points": {"sizes_of_spin_moments_μB": {"Mn": 4.22}}, "list_of_orders": [{"order": "the ground state's order (spins opposed in all of the Mn–Mn pairs at 4.25 Å, none at 5.78 Å and half at 8.17 Å)", "energy_meV_per_magnetic_atom": -43}, {"order": "spins opposed in all of the Mn–Mn pairs at 4.25 Å, half at 5.78 Å and half at 8.17 Å", "energy_meV_per_magnetic_atom": -42}, {"order": "spins opposed in all of the Mn–Mn pairs at 4.25 Å, all at 5.78 Å and half at 8.17 Å", "energy_meV_per_magnetic_atom": -41}, {"order": "spins opposed in none of the Mn–Mn pairs at 4.25 Å, all at 5.78 Å and none at 8.17 Å", "energy_meV_per_magnetic_atom": -10.4}, {"order": "parallel spins", "energy_meV_per_magnetic_atom": 0}]}, "ground_state": {"method": "r²SCAN+rVV10", "program": "dft", "energy_above_hull_meV_per_atom": 28}, "notes_on_the_results": {"notes": ["By their coarse meshes of k-points, the list's energies can be several meV off.", "Spins are opposed in all of the Mn–Mn pairs at 4.23 Å and in none at 5.77 Å. The spins form alternating (110) layers, 4.1 Å apart.", "This is the lowest state found from nine collinear starts. The list's distances and energies, per Mn, are from rougher runs with fewer k-points, on the structure relaxed from parallel spins. With the two compared states relaxed and with the full k-points, this state lies 44 meV per Mn below parallel spins. The list leaves out further states, from −10.1 up.", "The ground state's band edges weren't searched for again with spin–orbit coupling, so its gap with that may be too wide."]}}